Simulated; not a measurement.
{"formula": "Bi2In4S9", "space_group": "P-3c1", "property": "point defect", "of": {"defect": "In vacancy", "site": ["In", "4d", "1/3", "2/3", 0.3154]}, "method": {"name": "HSE06 supercell at one k-point, with the atoms held where r²SCAN left them after a search in PBEsol, and corrected for its size", "program": "VASP 6.6.1, with our DFT code for the band gap and the permittivities, and pydefect 0.10.1 for the correction"}, "notes": ["At a charge of −1 or above, the vacancy's holes can bond the anions around it in many ways. So further starting structures brought those anions together, or moved one towards the empty site. The most promising new structures, if any, were also relaxed in r²SCAN, and count where it finds them clearly lower. A still lower one isn't ruled out.", "Only the nearest neighbours are listed, so longer bonds may be left out.", "The remaining notes are on the crystal's structure and ground state.", "Without spin–orbit coupling, the gap in r²SCAN of a compound of Pb, Bi or Po can be far wider than the real one, as it is in PbTe and Bi₂Te₃.", "With spin–orbit coupling a gap in r²SCAN is usually too narrow, so it needn't be nearer the real one than the gap without."], "caution": "Some of these results are doubtful; see the notes after them.", "values": {"host_band_gap_eV": 1.95, "stable_charges": null, "transition_levels": [{"charges": "+3/+1", "above_valence_band_eV": null, "below_conduction_band_eV": null}, {"charges": "+1/-1", "above_valence_band_eV": null, "below_conduction_band_eV": null}, {"charges": "-1/-3", "above_valence_band_eV": null, "below_conduction_band_eV": null}]}, "structure": {"cell": {"a": 6.765, "c": 18.208}, "sites": [["Bi", "4c", 0, 0, 0.146], ["In", "4d", "1/3", "2/3", 0.0199], ["In", "4d", "1/3", "2/3", 0.3154], ["S", "6f", 0.32, 0, 0.25], ["S", "12g", 0.0343, 0.3829, 0.919]], "relaxed_in": "r²SCAN", "starting_structure": "a calculated one from the Alexandria database"}, "ground_state": {"method": "r²SCAN", "program": "our DFT code", "energy_above_hull_meV_per_atom": 54, "magnetic_order": "none"}, "notes_on_the_results": {"notes": ["Charges from +3 to −3 were calculated, in a supercell of 90 atoms whose images lie 11.7 Å apart. There, at one mean-value k-point, away from Γ, VASP relaxed 45 defect structures with PBEsol, and then, with r²SCAN, the best at each charge that the defect held. A relaxation stops, often at its first step in the second functional, once it is predicted to gain under 4 meV more in the first or 8 meV in the second, and that gain is counted. One that runs out of steps may have up to 50 meV left. The size correction (after Kumagai and Oba) uses a static permittivity of 25 to 29 by axis. Of two sites it is on the one that is lowest at a charge of −3, by 0.39 eV in PBEsol. Its other charges were started only there, and on another site its levels may differ.", "VASP then ran HSE06 on six of the defect's structures and on the perfect cell, with the atoms held. Those are the states that were stable in r²SCAN or might become so, and the hybrid hasn't tested any other charge. The valence-band top is the perfect cell's highest level, moved by r²SCAN's step from its k-point to the true top, and the gap of 2.0 eV is HSE06's by our DFT code. These values leave out spin–orbit coupling, which narrows the ground state's gap by 0.22 eV.", "As the Fermi level rises through the gap, the defect's charge seems to go from +3 to +1, then −1, then −3. (+3/+1) isn't settled, and came out 0.58 eV above the valence-band top and 1.37 eV below the conduction-band bottom. It takes more than one electron at once (negative U), and there the charge +2 lies 0.67 eV higher. (+1/−1) isn't settled, and came out 0.81 eV above the valence-band top and 1.14 eV below the conduction-band bottom. It takes more than one electron at once (negative U), and there the charge 0 lies 0.62 eV higher. (−1/−3) isn't settled: at a charge of −2, the search for a trapped hole found only one that has at most a quarter of its orbital on any one atom, and whose depth this method can't give. Whatever that state's energy, the charges −1 and −3 cross 0.94 eV above the valence-band top and 1.01 eV below the conduction-band bottom. The charge of −1 may not be stable at all, since the state at a charge of −2 may lie lower.", "Counting from the valence-band top, the study from r²SCAN's energies, in the same gap, has (+3/+1) at 0.42 eV; (+1/−1) at 0.70 eV; (−1/−3) unsettled at 0.85 eV. Not all of that study's levels are settled.", "At a charge of −3, its 6 nearest S (at first 2.59 to 2.73 Å away) move about 0.05 Å outwards. At a charge of −1, one S atom nearby moves 1.0 Å, and then has 1 S at 2.05 Å, while one other S atom moves 0.9 Å. At a charge of +1, one S atom nearby moves 2.5 Å, into the empty site, and then has 2 S at 2.03 to 2.12 Å. At a charge of +3, one S atom nearby moves 2.2 Å, into the empty site, and then has 2 S at 2.02 to 2.07 Å, while one other S atom moves 1.5 Å towards the site, and 4 atoms have between them formed 3 S–S bonds of 2.02 to 2.07 Å.", "The remaining notes are on the crystal's structure and ground state.", "Another structure of this formula, a measured one (COD 2107395) in space group P2_1/m, lies 48 meV per atom below the crystal.", "The ground state's band edges weren't searched for again with spin–orbit coupling, so its gap with that may be too wide."], "on_the_method": {"known_error": "This sort of defect wasn't checked systematically, but donors' levels deeper than 0.1 eV were 0.3 eV from measured ones on average, and anion vacancies' 0.5 eV."}}, "run_times": {"this_property": ["Our DFT code, r²SCAN single point (30 atoms, 36 k-points): 20 s on 4 vCPUs (AMD EPYC).", "Our DFT code, HSE06 single point with band energies (30 atoms, 36 k-points, bands at 2 k-points): 3.6 min on 32 vCPUs (AMD EPYC).", "Our DFT code, r²SCAN single point with band energies (30 atoms, 36 k-points, bands at 4 k-points): 18 s on 16 vCPUs (AMD EPYC).", "Our DFT code, r²SCAN DFPT Γ-point phonons, permittivity and Born charges with their ground state (30 atoms, 36 k-points, further k-points of its own for the field's response): 2.3 min on 16 vCPUs (AMD EPYC).", "pydefect, finite-size charge corrections, 61 runs: 2 to 5 s each on 4 vCPUs, summing to 2.7 min.", "Its runs, timed or not, include those on the perfect crystal, and the semilocal search for the defect's structures."]}}